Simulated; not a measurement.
{"formula": "Ba3ZnO", "space_group": "Pm-3m", "property": "relaxed structure and formation energy", "method": {"name": "r²SCAN+rVV10", "program": "dft", "known_error": "On compounds with a large volume per atom in our tests, it missed measured formation enthalpies by 0.06 eV per atom and volumes by 1.7% on average. Its competing phases and elements may have used one too. Put on one zero, their energies agreed within 0.13 meV per atom in nine of ten, but about one magnetic run in fifty ended in another state."}, "notes": ["A learned potential took the relaxation's first steps, and DFT finished it. No distortion of lower symmetry was looked for, except any that an order of spins or orbitals brings, so the crystal may be unstable against one.", "The hull is built from a list of measured and predicted phases of these elements, in the same method. Most of those were relaxed by a learned potential and then loosely by DFT, which in a few left the potential's cell as it was.", "The states at the Fermi level are averaged over about 0.1 eV.", "The formation energy is relative to bcc Ba, hcp Zn and O₂ molecules.", "Our list of phases has no other structure of this formula, so none was compared.", "r²SCAN+rVV10 can give a metal moments that are too large, or that the real one lacks, and can choose the wrong order."], "caution": "Some of these results are doubtful; see the notes after them.", "values": {"formation_energy_eV_per_atom": -1.166, "energy_above_hull_meV_per_atom": 52, "cohesive_energy_eV_per_atom": 3.41, "band_gap_eV": 0.0, "states_at_fermi_level_per_eV_per_atom": 0.53, "unenhanced_sommerfeld_coefficient_mJ_per_K2_per_mol_of_atoms": 1.26, "density_g_per_cm3": 5.12, "volume_Å3_per_atom": 31.97, "magnetic_order": "antiferromagnetic", "kind_of_order_is_decided_in_this_method": true, "net_moment_μB_per_formula_unit": 0.0, "dimensions_of_bonding": 3, "is_polar": false, "nearest_neighbours_Å": {"Ba–O": 2.71, "Ba–Zn": 3.84}, "neighbours": {"Ba": "2 O at 2.71 Å (180° apart), 8 Ba at 3.84 Å and 4 Zn at 3.84 Å", "Zn": "12 Ba at 3.84 Å [cuboctahedron]", "O": "6 Ba at 2.71 Å [OBa₆ octahedron]"}, "lowest_mixture_of_other_formulas": [{"formula": "Ba2Zn", "space_group": "I4/mmm", "share_of_atoms": 0.6, "formation_energy_eV_per_atom": -0.144, "structure_is_from": "the Materials Project"}, {"formula": "BaO", "space_group": "Fm-3m", "share_of_atoms": 0.4, "formation_energy_eV_per_atom": -2.831, "structure_is_from": "the Materials Project"}], "energy_above_that_mixture_meV_per_atom": 52}, "structure": {"cell": {"a": 5.427}, "sites": [["Ba", "3c", 0, 0.5, 0.5], ["Zn", "1a", 0, 0, 0], ["O", "1b", 0.5, 0.5, 0.5]], "relaxed_in": "r²SCAN+rVV10", "before_relaxation": {"source": "a calculated one from the Alexandria database", "space_group": "Pm-3m", "cell": {"a": 5.528}, "sites": [["Ba", "3c", 0, 0.5, 0.5], ["Zn", "1a", 0, 0, 0], ["O", "1b", 0.5, 0.5, 0.5]]}}, "notes_on_the_results": {"notes": ["In its magnetic order, a distortion strains the crystal by up to 1.1%, which is averaged out in the structure that is given."]}, "run_times": {"relaxation_and_ground_state": ["The learned potential PET-MAD, first guess at the structure, which DFT may not use (5 atoms): 9 s on 4 vCPUs (AMD EPYC).", "r²SCAN+rVV10 single point, 8 runs: from 5 s (5 atoms, 256 k-points, light settings) to 42 s (10 atoms, 128 k-points, spin-polarised, light settings) on 4 vCPUs (Intel Xeon), summing to 2.4 min.", "r²SCAN+rVV10 relaxation, 6 runs (spin-polarised): from 24 s (5 atoms, 9×9×9 k-mesh, 4 steps) to 78 s (10 atoms, 128 k-points, 5 steps) on 4 vCPUs (Intel Xeon), summing to 3.9 min.", "r²SCAN+rVV10 relaxation, 2 runs (5 atoms, 9×9×9 k-mesh, spin-polarised, 4 steps): 9 to 17 s each on 16 vCPUs.", "r²SCAN+rVV10 single point with band energies (10 atoms, 294 k-points, bands at 91 k-points, spin-polarised): 32 s on 16 vCPUs (AMD EPYC).", "Together these used 41 vCPU-minutes."]}}